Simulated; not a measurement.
{"formula": "Hf3Cu4Si2", "space_group": "P-62m", "property": "dilute substitutional solute", "of": {"solute": "Nb"}, "method": {"name": "r²SCAN supercell, relaxed in a fixed cell and corrected for its strain", "program": "dft", "known_error": "In pure non-magnetic metals, plain r²SCAN missed 22 measured heats of solution by 0.13 eV on average and up to 0.5, 32 changes of volume by 0.6 Å³ and up to 3.8, with transition metals' the worst, and 18 bindings with a vacancy by 0.07 eV and up to 0.2, and all three heats at saturation were 0.3 to 0.7 eV too high; no compound was checked."}, "notes": ["One atom of Nb took the place of one of Hf or Cu or Si in a supercell of 54 atoms that repeats every 10.1 Å, and the atoms were relaxed in the fixed cell. Each of four unlike sites was calculated.", "An element's sites are numbered in the order in which the structure lists them.", "The values leave out spin–orbit coupling."], "structure": {"cell": {"a": 6.264, "c": 3.958}, "sites": [["Hf", "3f", 0.4129, 0, 0], ["Cu", "1a", 0, 0, 0], ["Cu", "3g", 0.7533, 0, 0.5], ["Si", "2d", "1/3", "2/3", 0.5]], "relaxed_in": "r²SCAN", "starting_structure": "a calculated one from the Materials Project"}, "values": {"replaces": "Hf", "heat_of_solution_from_its_element_eV": -0.14, "chemical_potential_of_the_replaced_atom_for_that_heat_from_its_element_eV": -0.9, "heat_of_solution_at_saturation_eV": 0.46, "change_of_volume_Å3_per_solute_atom": -3.2}, "ground_state": {"method": "r²SCAN", "program": "dft", "energy_above_hull_meV_per_atom": 0, "magnetic_order": "none"}, "notes_on_the_results": {"notes": ["Its heat of solution on Hf is −0.14 eV, counted from bcc Nb (space group Im-3m), so dissolving it gives off heat. That is for the growth of the host that favours the solute most, with a chemical potential, counted from the element at 0 K, of −0.90 eV for Hf, in equilibrium with elemental Cu and solid HfCuSi from the Materials Project. The heat would be 0.99 eV on Cu2, 2.91 eV on Cu1 and 3.08 eV on Si, in the growth that favours each. So those differences needn't be site preferences. The Nb prefers the site of Hf to that of Cu2 by 1.26 eV where the host is grown poorest in Hf, the site of Hf to that of Cu2 by 0.75 eV where it is poorest in Cu, and the site of Hf to that of Cu2 by 0.66 eV where it is poorest in Si. At saturation the heat on Hf is 0.46 eV, with chemical potentials, counted from the elements at 0 K, of −0.50 eV for Nb and −0.80 eV for Hf, in equilibrium with elemental Cu, solid HfCu₅ (structure by analogy) and solid Hf₂Nb₃Si₄ from Alexandria. That heat depends on how stable solid HfCu₅ and solid Hf₂Nb₃Si₄ really are, for which only a predicted structure was used. The higher the heat at saturation, the less dissolves.", "With the Nb on Hf, relaxing moves the nearest atoms: 7 Cu by 0.01 Å inwards on average; 4 Si by 0.03 Å inwards. The Nb ends 0.08 Å off the site, and as nearest neighbours has 7 Cu at 2.59 to 3.05 Å and 4 Si at 2.69 Å. By the cell's stress and the host's bulk modulus, each atom of Nb would shrink the crystal by 3.2 Å³, or 22% of a mean atom's volume. The Nb has next to no moment.", "On Cu2 the Nb would change the volume by +9.5 Å³, has next to no moment, and has 4 Cu at 2.54 to 2.63 Å, 2 Si at 2.57 Å and 6 Hf at 2.98 to 3.02 Å. On Cu1 it would change the volume by +10.1 Å³, has a moment of 0.65 μB, and has 6 Cu at 2.60 Å and 3 Hf at 2.71 Å. On Si it would change the volume by +8.5 Å³, has next to no moment, and has 3 Cu at 2.57 Å and 6 Hf at 2.79 Å.", "No site between the atoms was calculated. Each cell was relaxed again after the Nb had been pushed 0.3 Å off its place, so that no symmetry could hold it. That gained no more than 0.02 eV. A lower form may still have been missed. Zero-point motion and the entropy of vibrations are left out."]}, "run_times": {"this_property": ["Choice of a supercell: 2 s on 16 vCPUs (Intel Xeon).", "r²SCAN single point, 3 runs (9 atoms, 1,458 k-points): 35 to 39 s each on 4 vCPUs (Intel Xeon), summing to 1.9 min.", "r²SCAN single point, 8 runs (54 atoms): from 1.7 min (3×3×3 k-mesh, spin-polarised) to 4.7 min (243 k-points) on 16 vCPUs, summing to 24 min.", "r²SCAN relaxation in a fixed cell, 13 runs (54 atoms, 3×3×3 k-mesh): from 31 s (6 steps) to 7.5 min (spin-polarised, 6 steps) on 16 vCPUs, summing to 25 min.", "Together these used 13 vCPU-hours.", "Its runs, timed or not, include those on the perfect crystal, but not any shared ones behind its elements' energies and its competing phases."]}}